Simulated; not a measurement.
{"formula": "Cu5SeS2", "space_group": "I4/mmm", "property": "plasma frequency and Fermi velocity", "method": {"name": "r²SCAN+rVV10", "program": "The DFT code and BoltzTraP2 26.3.1", "known_error": "In our tests on 28 metals, its plasma frequencies missed the measured ones by 13% in the median and were mostly too high, most of all in the magnets Fe and FeSn, at 1.7 and 2.6 times the measured."}, "notes": ["BoltzTraP2 interpolated the bands from 387 irreducible k-points. The sums over the Fermi surface are at 300 K, without spin–orbit coupling. The plasma frequency is Drude's, unscreened. All electrons are taken to have one mean free path λ, which isn't calculated. Correlations that make electrons heavier are left out."], "structure": {"cell": {"a": 3.752, "c": 17.581}, "sites": [["Cu", "2a", 0, 0, 0], ["Cu", "8g", 0, 0.5, 0.1125], ["Se", "2b", 0, 0, 0.5], ["S", "4e", 0, 0, 0.1824]], "relaxed_in": "r²SCAN+rVV10", "starting_structure": "a calculated one from the Alexandria database"}, "values": {"plasma_frequency_eV": 2.95, "rms_fermi_velocity_1e5_m_per_s": 3.33, "resistivity_times_mean_free_path_1e-16_ohm_m2": 19.9, "lowest_plasma_frequency_eV": 1.44, "highest_plasma_frequency_eV": 3.47, "resistivity_times_mean_free_path_along_best_axis_1e-16_ohm_m2": 15.0, "resistivity_times_mean_free_path_along_worst_axis_1e-16_ohm_m2": 57.5}, "ground_state": {"method": "r²SCAN+rVV10", "program": "dft", "energy_above_hull_meV_per_atom": 139, "magnetic_order": "none"}, "notes_on_the_results": {"notes": ["The plasma frequency is 3.47 eV in the ab plane and 1.44 along c, with a root mean square of 2.95. On their own k-mesh, these sums have 0.46 states per eV and atom at the Fermi level.", "The resistivity times λ is 15.0 × 10⁻¹⁶ Ω m² in the ab plane and 57.5 along c, with a harmonic mean of 19.9."]}, "run_times": {"this_property": ["r²SCAN+rVV10 single point with band energies (8 atoms, 512 k-points, bands at 65 k-points): 25 s on 4 vCPUs (Intel Xeon).", "r²SCAN+rVV10 single point with band energies, 4 runs (8 atoms, 512 k-points): from 12 s (bands at 180 k-points) to 23 s (bands at 320 k-points) on 16 vCPUs (Intel Xeon), summing to 68 s.", "BoltzTraP2, band interpolation and Boltzmann transport, 3 runs (8 atoms, 6 bands): from 3 s (387 irreducible k-points) to 5 s (180 irreducible k-points) on 4 vCPUs (AMD EPYC), summing to 13 s.", "Together these used 21 vCPU-minutes."]}}